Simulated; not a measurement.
{"formula": "Bi4Ti3O12", "space_group": "Pc", "property": "point defect", "of": {"defect": "interstitial H"}, "method": {"name": "r²SCAN supercell at one k-point, searched from several starting structures in PBEsol, corrected for its size, and set against HSE06's band edges", "program": "VASP 6.6.1, with our DFT code for the band edges and the permittivity, and pydefect 0.10.1 for the correction", "known_error": "Hydrogen's levels were 0.07 eV from measured ones on average in eight semiconductors, though in wide gaps it came out deep where a shallow state is also seen; formation energies were 0.5 eV off for Schottky and Frenkel pairs, nearly all in halides, and a like calculation of neutral oxygen vacancies was 0.8 eV off."}, "notes": ["Charges from +1 to −1 were calculated, in a supercell of 152 atoms whose images lie 10.9 Å apart. There, at one mean-value k-point, away from Γ, VASP relaxed eleven defect structures with PBEsol, and then, with r²SCAN, the best at each charge that the defect held. A relaxation stops, often at its first step in the second functional, once it is predicted to gain under 4 meV more in the first or 8 meV in the second, and that gain is counted. One that runs out of steps may have up to 50 meV left. The size correction (after Kumagai and Oba) uses a static permittivity of 51 to 102 by axis.", "Only its likeliest places were calculated, so a lower one may have been missed. Only the nearest neighbours are listed, so longer bonds may be left out. In such a compound of Bi and Ti, HSE06's gap may be too wide as well as too narrow, and the levels' depths err with it. The edges' error also passes into the formation energies of charged states, and of those with a shallow or localised carrier.", "The remaining notes are on the crystal's structure and ground state.", "With spin–orbit coupling a gap in r²SCAN is usually too narrow, so it needn't be nearer the real one than the gap without."], "caution": "Some of these results are doubtful; see the notes after them.", "structure": {"cell": {"a": 16.789, "b": 5.41, "c": 5.464, "beta": 99.33}, "sites": [["Bi", "2a", 0, 0.227, 0], ["Bi", "2a", 0.154, 0.2712, 0.5815], ["Bi", "2a", 0.4459, 0.2464, 0.7437], ["Bi", "2a", 0.7114, 0.25, 0.8803], ["Ti", "2a", 0.3225, 0.2508, 0.2317], ["Ti", "2a", 0.5814, 0.2524, 0.3573], ["Ti", "2a", 0.8346, 0.252, 0.49], ["O", "2a", 0.0782, 0.4896, 0.8176], ["O", "2a", 0.0784, 0.01, 0.3177], ["O", "2a", 0.2183, 0.3041, 0.1861], ["O", "2a", 0.3347, 0.0352, 0.5378], ["O", "2a", 0.3584, 0.4838, 1.0006], ["O", "2a", 0.4656, 0.1856, 0.348], ["O", "2a", 0.5661, 0.4633, 0.6677], ["O", "2a", 0.6004, 0.0267, 0.1244], ["O", "2a", 0.6983, 0.3229, 0.4671], ["O", "2a", 0.8001, 0.0282, 0.2177], ["O", "2a", 0.8276, 0.4515, 0.8026], ["O", "2a", 0.9397, 0.191, 0.5527]], "relaxed_in": "r²SCAN", "starting_structure": "a calculated one from the Materials Project"}, "values": {"host_band_gap_eV": 3.83, "stable_charges": [1, -1], "further_charges_may_be_stable": true, "transition_levels": [{"charges": "+1/-1", "above_valence_band_eV": 3.22, "below_conduction_band_eV": 0.61}], "formation_energy_with_fermi_level_at_valence_band_top_eV": {"+1": -1.49, "-1": 4.96}, "formation_energy_with_fermi_level_in_mid_gap_eV": 0.43, "growth_for_these_energies": {"favours_the_defect": "most", "chemical_potentials_from_elements_at_0_K_eV": {"H": -0.71}, "in_equilibrium_with": ["H₂ gas at 1000 K and 1 bar"]}}, "ground_state": {"method": "r²SCAN", "program": "our DFT code", "energy_above_hull_meV_per_atom": 0, "magnetic_order": "none"}, "notes_on_the_results": {"notes": ["Aligned by the mean electrostatic potential, HSE06's valence-band top lies 0.55 eV below r²SCAN's, and its conduction-band bottom 0.50 eV above r²SCAN's, whose gap is 2.77 eV with the supercell's settings. These values leave out spin–orbit coupling, which narrows the ground state's gap by 0.13 eV. Unless it is said below, a deep level stays put while those edges move, so its depth changes by that edge's shift.", "The level (+1/−1) takes more than one electron at once, but there the charge 0 lies 0.02 eV higher with its electron self-trapped (and its self-interaction taken out), so near that a negative U isn't shown.", "At a charge of +1, it has 1 O at 0.97 Å. At a charge of −1, it has 1 Ti at 1.78 Å and 1 Bi at 2.15 Å.", "The following capture's numbers are only for information, and aren't settled, since one of its two states is never stable. At a charge of 0 the defect can capture a hole from the valence-band top, which frees 3.24 eV. The atoms then move, by 2.4 amu^½ Å in mass-weighted distance, and give 0.75 eV to phonons, so the emission peaks at 2.50 eV. Of that relaxation, 0.18 eV is the correction for the cell's size, mostly for the ions' polarisation beyond it. The motion and its forces are only those within the cell. By the forces that set off that motion, the phonons' mean energy is 76 meV, and so the Huang–Rhys factor is 9.9. That makes the band 0.56 eV wide at half its height in the cold, and 0.59 eV at 300 K. The two states' parabolas cross 2.1 eV up, which is the classical barrier to capture without light. Any error in HSE06's gap passes into these energies. This capture is at the level (+1/0), 3.24 eV above the valence-band top and 0.59 eV below the conduction-band bottom. That isn't among the levels above, since the state at a charge of 0 misses being stable by 0.02 eV where it comes nearest. In that state the electron traps itself. 86% of its orbital is on one Ti. The Ti's 6 bonds to O, of 1.83 to 2.08 Å, lengthen by between 0.01 and 0.16 Å.", "With the Fermi level at the valence-band top, the formation energy is 1.76 eV at a charge of 0. By these runs that charge is never stable.", "H₂ is taken as no richer than at 1000 K and 1 bar, and all else is at 0 K. Steam and hydrogen's other gaseous compounds are counted only as solids at 0 K, so in a crystal that hydrogen reduces easily the true formation energy is higher. With the Fermi level less than 1.49 eV above the valence-band top its energy is below zero, so it would form until it had pushed the Fermi level back.", "The remaining notes are on the crystal's structure and ground state.", "The ground state's band edges weren't searched for again with spin–orbit coupling, so its gap with that may be too wide.", "Without spin–orbit coupling, a wide gap in r²SCAN of an oxide of Bi is typically within about 10% of the measured edge of absorption."]}, "run_times": {"this_property": ["Our DFT code, r²SCAN single point (38 atoms, 24 k-points): 41 s on 4 vCPUs (AMD EPYC).", "Our DFT code, HSE06 single point with band energies (38 atoms, 30 k-points, bands at 4 k-points): 5.2 min on 32 vCPUs (AMD EPYC).", "Our DFT code, r²SCAN single point with band energies (38 atoms, 50 k-points, bands at 4 k-points): 23 s on 16 vCPUs (AMD EPYC).", "Our DFT code, r²SCAN DFPT Γ-point phonons, permittivity and Born charges with their ground state (38 atoms, 40 k-points, further k-points of its own for the field's response): 6.8 min on 16 vCPUs (AMD EPYC).", "Our DFT code, r²SCAN DFPT Γ-point phonons with their ground state (38 atoms, 120 k-points): 25 min on 16 vCPUs (AMD EPYC).", "pydefect, finite-size charge corrections, 18 runs: 2 to 10 s each on 4 vCPUs, summing to 84 s.", "Its runs, timed or not, include those on the perfect crystal, and any on an element, but not those behind its hull of competing phases."]}}